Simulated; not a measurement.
{"material": "amorphous SiO₂/largely crystalline HfO₂ with an oxide layer of 75% Zr and 25% Nd", "family": "dipole layers between amorphous silica and largely crystalline hafnia", "design": {"dopant": "Zr", "codopant": "Nd", "share": 25}, "added_cations_1e14_per_cm2": {"Nd": 1.81, "Zr": 5.44}, "method": "Learned potentials made this structure. NEP89 quenched the two films, and PET-MAD relaxed them, and then, with every mass set to 25 u, melted the middle of the stack at 5000 K, held it at 3200 K for 4.5 ps, cooled it to 1400 K in 9 ps and then to 100 K, and relaxed it. r²SCAN in our DFT code at 500 eV (PAW, Γ point, dipole correction) then relaxed it for up to 12 steps, towards 0.12 eV/Å. Atoms tagged 0 stayed where the potentials put them, and those tagged 2 moved as one body. The undoped stacks' and crystalline oxides' values were calculated beforehand in our DFT code, with the same PAW files. A threshold shift is the vacuum step of a blank, which is the same stack with a layer of HfO₂, less this stack's. The learned potential is poor for open 4f shells, so it melted La in place of Nd, and only the DFT relaxation tells the two apart. There Nd is trivalent, with its 4f electrons held in the core, so their levels are left out of the gap.", "check_against_measurements": "This method missed its check: for six elements, differences between mean shifts were 0.32 V off, where 0.25 was allowed and predicting no change gives 0.44. That supports a large change's direction, and not its size. The other quantities are unchecked. No measured shift was compared for Nd. No measured shift was compared for Zr.", "limits": "There is no silicon channel, gate metal or fixed charge, and the layer was put at the interface by hand. The potentials have no explicit long-range electrostatics. PET-MAD's energies favour large dipoles more than r²SCAN's do, so it probably exaggerates differences between layers. The slab's free faces can set its gap. The melt's height is fixed by an assumed volume for each oxide, which the added thickness mostly repeats.", "note": "This is one small glass. Its step scatters from glass to glass by 0.6 to 1.2 V, depending on the layer, so only the mean of many is a prediction. A state's shares are as our DFT code divides it among the atoms, and another division would give other shares.", "caution": "Some of these results are doubtful; see the notes after them.", "zero_of_the_shifts": "The blank only adds HfO₂ to HfO₂, which should shift nothing, yet its vacuum step lies 0.26 ± 0.05 V from that of the stack with no layer, for an unknown cause. So the zero of these shifts is unsure by about that much, and those from the blank were mostly more negative than the measured ones. This layer's mean shift is negative from the blank and positive from the stack with no layer, so the calculation doesn't show which way it moves a threshold.", "threshold_shift_of_all_cells_V": {"mean": -0.208, "standard_error": 0.073, "cells": 128, "mean_from_the_stack_with_no_layer": 0.056}, "r2SCAN": {"vacuum_step_hafnia_less_silica_eV": -2.317, "slab_gap_eV": 3.927, "highest_filled_state_shares": {"O": 0.95, "Si": 0.02, "Hf": 0.0, "Zr": 0.02, "Nd": 0.0}, "lowest_empty_state_shares": {"O": 0.4, "Si": 0.0, "Hf": 0.6, "Zr": 0.0, "Nd": 0.0}, "threshold_shift_V": 0.948, "largest_force_left_eV_per_angstrom": 0.058, "dopants": {"Nd": {"effective_coordination_number": 5.18, "oxygen_bond_angstrom": 2.38, "share_of_its_oxygens_on_Si": 0.45, "share_of_its_oxygens_on_Hf": 0.55}, "Zr": {"effective_coordination_number": 5.46, "oxygen_bond_angstrom": 2.101, "share_of_its_oxygens_on_Si": 0.33, "share_of_its_oxygens_on_Hf": 0.59}}, "Si_O_Si_bridges": 42, "oxygens_on_one_Si": 12, "O_O_bonds": 0}, "structure_from_the_learned_potentials": {"cell_angstrom": [10.5, 10.5, 29.0], "elements": "O O Si O O O O Si Si O O Si O O O Si O O Si Si Si O O Si O O O Si O O Si Si O O O O O Si Si O O O Si Si O O Si O O Si O O O O O O O O O Si O Si Si O O O O Si Si O O Si Hf O O O Hf Hf O O O Hf O Hf O Hf Hf O O Hf Hf O O O O Hf O O O O Hf Hf O Hf Hf O O O O O O O O O Hf Hf Hf Hf O O O O O Hf O O Hf O O O O Hf O O O Hf Hf O O O Hf O O O O Zr O O Zr O O Zr Nd O O Zr O O O Zr O Zr Nd O O O O", "tags": "10001011101011000110110111110011001110110101000100010101111001010000100011221212111121222222212221121212211211221112122212211111111212221122122111111111111111111111111", "positions_angstrom": [[2.416, 1.921, 12.542], [0.514, 7.755, 7.874], [7.578, 5.099, 5.913], [5.448, 2.96, 7.267], [1.136, 10.144, 12.029], [6.96, 9.418, 5.696], [9.127, 5.997, 12.339], [5.543, 2.711, 14.403], [2.846, 0.431, 9.392], [1.35, 4.02, 5.328], [0.19, 8.733, 19.441], [0.034, 3.964, 6.313], [1.61, 1.246, 10.03], [7.802, 7.333, 10.554], [3.249, 5.728, 5.559], [6.077, 6.374, 8.166], [7.47, 6.648, 5.339], [9.921, 6.212, 9.68], [1.285, 1.233, 11.621], [3.808, 7.034, 6.323], [6.971, 2.681, 11.795], [0.9, 5.289, 16.737], [5.039, 7.69, 5.494], [5.802, 8.407, 13.28], [5.966, 1.658, 15.656], [10.405, 1.994, 11.928], [7.366, 1.867, 10.384], [5.163, 4.833, 10.522], [6.71, 7.757, 7.6], [0.316, 5.029, 7.504], [7.871, 0.713, 9.204], [7.075, 8.745, 10.733], [4.504, 6.445, 7.697], [2.979, 3.756, 7.4], [6.308, 6.92, 13.813], [3.709, 10.297, 10.614], [6.339, 4.104, 14.636], [4.164, 3.02, 8.224], [9.297, 6.904, 10.993], [3.025, 7.812, 10.325], [4.05, 3.232, 5.076], [1.95, 5.853, 9.264], [5.555, 2.891, 5.661], [4.174, 8.775, 10.862], [9.461, 0.794, 8.507], [3.743, 1.508, 8.632], [9.966, 0.881, 6.977], [7.98, 9.873, 10.058], [0.534, 10.145, 6.665], [2.902, 4.169, 5.808], [2.411, 9.718, 8.404], [5.982, 5.924, 9.687], [6.595, 4.036, 5.148], [6.273, 4.172, 11.527], [0.008, 2.388, 6.7], [8.201, 3.182, 12.76], [0.681, 0.684, 14.509], [3.898, 5.506, 11.228], [5.598, 8.651, 10.081], [0.559, 6.25, 8.515], [9.084, 4.483, 5.747], [10.33, 9.346, 12.584], [1.488, 8.949, 7.318], [4.586, 3.669, 9.608], [8.576, 0.774, 6.167], [6.12, 1.372, 5.485], [6.996, 5.216, 7.448], [7.029, 0.372, 6.422], [2.556, 6.306, 10.71], [2.605, 8.134, 6.432], [6.599, 0.377, 8.046], [6.583, 7.89, 5.975], [4.838, 10.328, 16.231], [5.287, 9.28, 14.52], [6.558, 5.504, 23.916], [1.64, 0.256, 22.11], [4.588, 3.622, 19.848], [2.75, 9.003, 22.392], [8.625, 3.928, 17.95], [9.416, 3.754, 21.912], [0.754, 3.418, 19.028], [6.854, 5.451, 18.582], [5.635, 1.965, 20.182], [9.517, 3.856, 19.805], [4.116, 2.006, 23.88], [1.787, 9.342, 15.102], [0.164, 0.252, 23.497], [4.17, 0.256, 21.916], [9.365, 2.005, 23.871], [2.753, 2.005, 22.401], [8.0, 5.503, 22.388], [9.363, 5.508, 23.868], [6.56, 8.999, 23.917], [8.702, 2.235, 15.833], [1.307, 2.004, 23.924], [5.415, 0.25, 23.501], [4.167, 3.753, 21.917], [8.017, 7.256, 18.327], [3.266, 3.805, 18.258], [6.886, 3.751, 22.109], [9.411, 7.294, 19.813], [5.414, 7.25, 23.494], [0.298, 8.488, 13.89], [5.414, 3.752, 23.502], [8.002, 2.002, 22.394], [2.62, 7.159, 18.42], [0.167, 5.752, 19.631], [1.637, 3.754, 22.111], [3.035, 5.47, 20.289], [6.142, 8.755, 16.709], [9.414, 7.252, 21.905], [6.886, 0.252, 22.107], [0.799, 9.222, 16.744], [0.865, 0.595, 18.98], [2.093, 2.06, 18.322], [0.162, 3.753, 23.5], [1.805, 5.29, 18.532], [2.75, 5.505, 22.394], [1.306, 5.506, 23.918], [9.418, 0.257, 21.909], [3.075, 9.042, 20.218], [4.164, 7.251, 21.91], [6.559, 2.0, 23.92], [7.054, 9.172, 18.35], [5.916, 0.51, 17.974], [8.26, 9.078, 20.254], [4.575, 0.345, 19.827], [8.196, 5.439, 20.234], [9.015, 5.197, 15.028], [10.005, 8.291, 11.405], [3.429, 8.911, 16.688], [0.162, 7.253, 23.492], [5.536, 8.944, 19.652], [1.633, 7.254, 22.1], [4.117, 9.001, 23.867], [8.0, 9.002, 22.386], [9.598, 0.161, 19.751], [8.401, 0.277, 18.12], [6.884, 7.253, 22.099], [1.308, 9.0, 23.917], [4.236, 7.17, 19.744], [9.366, 9.004, 23.862], [4.115, 5.506, 23.872], [3.08, 2.009, 20.246], [0.415, 3.417, 14.346], [7.295, 2.066, 17.318], [3.376, 0.438, 18.127], [1.328, 2.482, 16.544], [9.569, 1.666, 13.698], [3.162, 0.446, 15.18], [4.438, 8.301, 12.386], [10.148, 3.772, 16.219], [4.53, 7.031, 15.778], [1.502, 6.167, 11.885], [5.596, 5.429, 20.132], [2.185, 2.154, 14.511], [8.746, 2.018, 20.171], [5.96, 2.009, 12.931], [3.991, 3.06, 14.602], [1.964, 9.205, 18.328], [6.093, 3.618, 18.134], [7.686, 5.209, 13.615], [0.734, 6.12, 13.929], [2.521, 7.41, 14.792], [6.912, 9.065, 12.318], [9.13, 10.353, 13.014], [5.276, 6.564, 17.988]]}, "structure_after_r2SCAN": {"cell_angstrom": [10.5, 10.5, 29.0], "elements": "O O Si O O O O Si Si O O Si O O O Si O O Si Si Si O O Si O O O Si O O Si Si O O O O O Si Si O O O Si Si O O Si O O Si O O O O O O O O O Si O Si Si O O O O Si Si O O Si Hf O O O Hf Hf O O O Hf O Hf O Hf Hf O O Hf Hf O O O O Hf O O O O Hf Hf O Hf Hf O O O O O O O O O Hf Hf Hf Hf O O O O O Hf O O Hf O O O O Hf O O O Hf Hf O O O Hf O O O O Zr O O Zr O O Zr Nd O O Zr O O O Zr O Zr Nd O O O O", "tags": "10001011101011000110110111110011001110110101000100010101111001010000100011221212111121222222212221121212211211221112122212211111111212221122122111111111111111111111111", "positions_angstrom": [[2.483, 1.846, 12.457], [0.514, 7.755, 7.874], [7.578, 5.099, 5.913], [5.448, 2.96, 7.267], [1.175, 10.084, 11.973], [6.96, 9.418, 5.696], [9.143, 5.986, 12.304], [5.648, 2.664, 14.38], [2.862, 0.419, 9.376], [1.35, 4.02, 5.328], [0.495, 8.6, 19.3], [0.034, 3.964, 6.313], [1.601, 1.216, 9.98], [7.829, 7.324, 10.456], [3.249, 5.728, 5.559], [6.077, 6.374, 8.166], [7.47, 6.648, 5.339], [9.926, 6.165, 9.667], [1.318, 1.174, 11.566], [3.808, 7.034, 6.323], [7.022, 2.674, 11.759], [1.138, 5.182, 16.612], [5.039, 7.69, 5.494], [5.856, 8.295, 13.189], [6.103, 1.578, 15.584], [10.436, 1.918, 11.892], [7.398, 1.883, 10.347], [5.178, 4.818, 10.523], [6.71, 7.757, 7.6], [0.316, 5.029, 7.504], [7.88, 0.716, 9.184], [7.104, 8.728, 10.67], [4.504, 6.445, 7.697], [2.979, 3.756, 7.4], [6.336, 6.813, 13.758], [3.712, 10.275, 10.606], [6.454, 4.045, 14.654], [4.164, 3.02, 8.224], [9.302, 6.884, 10.952], [3.06, 7.778, 10.281], [4.05, 3.232, 5.076], [1.957, 5.84, 9.243], [5.555, 2.891, 5.661], [4.201, 8.753, 10.803], [9.461, 0.794, 8.507], [3.743, 1.508, 8.632], [9.966, 0.881, 6.977], [8.0, 9.892, 10.06], [0.534, 10.145, 6.665], [2.902, 4.169, 5.808], [2.411, 9.718, 8.404], [5.97, 5.929, 9.692], [6.595, 4.036, 5.148], [6.308, 4.164, 11.524], [0.008, 2.388, 6.7], [8.264, 3.154, 12.726], [0.801, 0.612, 14.43], [3.9, 5.469, 11.232], [5.625, 8.67, 10.02], [0.559, 6.25, 8.515], [9.084, 4.483, 5.747], [10.385, 9.278, 12.548], [1.488, 8.949, 7.318], [4.612, 3.652, 9.609], [8.576, 0.774, 6.167], [6.12, 1.372, 5.485], [6.996, 5.216, 7.448], [7.029, 0.372, 6.422], [2.574, 6.282, 10.683], [2.605, 8.134, 6.432], [6.599, 0.377, 8.046], [6.583, 7.89, 5.975], [5.009, 10.242, 16.126], [5.347, 9.155, 14.438], [6.938, 5.373, 23.754], [2.019, 0.125, 21.948], [4.902, 3.498, 19.674], [3.13, 8.872, 22.23], [8.914, 3.815, 17.833], [9.796, 3.623, 21.75], [1.112, 3.297, 18.993], [7.164, 5.328, 18.418], [5.961, 1.836, 20.01], [9.84, 3.735, 19.659], [4.496, 1.875, 23.719], [1.953, 9.233, 14.981], [0.544, 0.121, 23.336], [4.549, 0.125, 21.754], [9.744, 1.874, 23.71], [3.133, 1.874, 22.239], [8.38, 5.372, 22.226], [9.743, 5.377, 23.706], [6.939, 8.868, 23.755], [8.868, 2.151, 15.716], [1.687, 1.873, 23.762], [5.794, 0.119, 23.339], [4.546, 3.622, 21.755], [8.315, 7.123, 18.151], [3.568, 3.667, 18.082], [7.265, 3.62, 21.948], [9.712, 7.166, 19.646], [5.793, 7.119, 23.333], [0.393, 8.404, 13.833], [5.794, 3.62, 23.34], [8.382, 1.871, 22.232], [2.93, 7.018, 18.269], [0.473, 5.638, 19.452], [2.016, 3.622, 21.949], [3.374, 5.32, 20.123], [6.336, 8.644, 16.565], [9.794, 7.121, 21.743], [7.266, 0.121, 21.945], [1.02, 9.14, 16.651], [1.178, 0.467, 18.866], [2.376, 1.94, 18.172], [0.541, 3.622, 23.338], [2.111, 5.159, 18.377], [3.13, 5.374, 22.233], [1.686, 5.375, 23.756], [9.798, 0.126, 21.748], [3.408, 8.918, 20.057], [4.544, 7.12, 21.749], [6.939, 1.869, 23.759], [7.346, 9.023, 18.149], [6.194, 0.362, 17.845], [8.57, 8.946, 20.09], [4.897, 0.216, 19.66], [8.521, 5.322, 20.083], [9.165, 5.144, 14.977], [10.019, 8.264, 11.357], [3.626, 8.802, 16.562], [0.541, 7.122, 23.33], [5.858, 8.786, 19.48], [2.013, 7.123, 21.938], [4.496, 8.87, 23.705], [8.38, 8.871, 22.225], [9.893, 0.029, 19.578], [8.685, 0.148, 17.959], [7.264, 7.122, 21.937], [1.688, 8.869, 23.755], [4.566, 7.03, 19.568], [9.745, 8.873, 23.7], [4.494, 5.375, 23.71], [3.419, 1.877, 20.081], [0.564, 3.363, 14.246], [7.516, 1.927, 17.21], [3.673, 0.329, 17.96], [1.481, 2.39, 16.465], [9.649, 1.579, 13.662], [3.31, 0.356, 15.085], [4.491, 8.231, 12.308], [10.343, 3.71, 16.106], [4.717, 6.979, 15.676], [1.508, 6.157, 11.847], [5.929, 5.318, 19.975], [2.308, 2.064, 14.417], [9.062, 1.888, 20.025], [6.033, 1.983, 12.9], [4.096, 3.004, 14.573], [2.244, 9.079, 18.193], [6.381, 3.494, 18.008], [7.793, 5.127, 13.584], [0.82, 6.087, 13.894], [2.63, 7.289, 14.714], [6.974, 8.979, 12.272], [9.186, 10.266, 13.027], [5.565, 6.401, 17.802]]}, "notes_on_the_results": {"known_limit": "Where our DFT code holds a lanthanide's 4f shell in the core, it uses pslibrary's PAW files with an added f projector. That projector was set by agreement with VASP, so a repeat in VASP isn't wholly independent. "}, "run_times": ["melt and quench of 2 cells with the learned potential PET-MAD, 64 runs (167 atoms): 2,151 to 5,577 s each on 4 vCPUs (AMD EPYC, Intel Xeon).", "r²SCAN relaxation in our DFT code, 128 runs (167 atoms): 138 to 775 s each on 16 vCPUs (AMD EPYC, Intel Xeon).", "HSE06 single point in our DFT code, 4 runs (167 atoms): 468 to 963 s each on 16 vCPUs (AMD EPYC, Intel Xeon)."]}